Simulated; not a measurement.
{"formula": "MgMn8Si10O30", "space_group": "P1", "property": "Bader charges", "method": {"name": "r²SCAN+U (U = 1.7 eV on Mn), with Bader's analysis of the density", "program": "our DFT code", "known_error": "In our tests on over 100 crystals, our DFT code's and VASP's mean charges of an element differed by 0.01 e in the median, and by about 0.3 e at most, in perchlorates, where our DFT code's match a calculation with all the electrons."}, "notes": ["Sites are numbered by element in the order of the structure's list, and are given only where an element's atoms differ by 0.05 e or more.", "A Bader charge is not an oxidation state: in a salt it's usually smaller, and in an alloy it also counts how the atoms share the space.", "Our own script averages the atoms' charges, and gives any maximum of the density on a bond between two like atoms of a non-metal or metalloid to those atoms.", "The remaining notes are on the crystal's structure and ground state.", "In our tests on oxides of divalent Mn or Ni, the gap in r²SCAN with a U was mostly too narrow, by up to 1.8 eV.", "r²SCAN+U can choose the wrong magnetic order, or give one to a crystal that really has none."], "caution": "The crystal's structure or ground state is in some doubt; see the notes after the results.", "values": {"mean_charges_e": {"Mg": 1.78, "Mn": 1.66, "Si": 3.33, "O": -1.61}, "charges_of_unlike_sites_e": {"Mn1": 1.57, "Mn2": 1.57, "Mn3": 1.57, "Mn4": 1.58, "Mn5": 1.58, "Mn6": 1.91, "Mn7": 1.57, "Mn8": 1.91, "O1": -1.6, "O2": -1.64, "O3": -1.69, "O4": -1.59, "O5": -1.55, "O6": -1.59, "O7": -1.6, "O8": -1.64, "O9": -1.58, "O10": -1.48, "O11": -1.6, "O12": -1.59, "O13": -1.57, "O14": -1.52, "O15": -1.52, "O16": -1.47, "O17": -1.7, "O18": -1.53, "O19": -1.7, "O20": -1.55, "O21": -1.69, "O22": -1.5, "O23": -1.69, "O24": -1.68, "O25": -1.68, "O26": -1.64, "O27": -1.68, "O28": -1.71, "O29": -1.64, "O30": -1.69}, "mean_basin_volumes_Å3": {"Mg": 5.3, "Mn": 9.9, "Si": 2.8, "O": 15.1}}, "structure": {"cell": {"a": 6.704, "b": 7.435, "c": 11.928, "alpha": 106.17, "beta": 94.16, "gamma": 94.77}, "sites": [["Mg", "1a", -0.0051, 0.0118, 0.0055], ["Mn", "1a", 0.1184, 0.2435, 0.2777], ["Mn", "1a", 0.1393, 0.4562, 0.5699], ["Mn", "1a", 0.1847, 0.6613, 0.854], ["Mn", "1a", 0.3084, 0.8526, 0.1567], ["Mn", "1a", 0.3697, 0.0746, 0.47], ["Mn", "1a", 0.4482, 0.2988, 0.7527], ["Mn", "1a", 0.5158, 0.4838, 0.0359], ["Mn", "1a", 0.5921, 0.7044, 0.336], ["Si", "1a", 0.0376, 0.4154, 0.0369], ["Si", "1a", 0.1159, 0.7011, 0.3843], ["Si", "1a", 0.1623, 0.9056, 0.6498], ["Si", "1a", 0.4743, 0.0521, 0.9582], ["Si", "1a", 0.5825, 0.2372, 0.2189], ["Si", "1a", 0.6262, 0.5047, 0.5585], ["Si", "1a", 0.6843, 0.712, 0.8232], ["Si", "1a", 0.8255, 0.1625, 0.4247], ["Si", "1a", 0.8519, 0.7488, 0.1722], ["Si", "1a", 0.9451, 0.2326, 0.7714], ["O", "1a", 0.0641, 0.1478, 0.4338], ["O", "1a", 0.0749, 0.2791, 0.1165], ["O", "1a", 0.0801, 0.8356, 0.5112], ["O", "1a", 0.1407, 0.4991, 0.3993], ["O", "1a", 0.1383, 0.3671, 0.747], ["O", "1a", 0.2035, 0.7247, 0.6931], ["O", "1a", 0.2232, 0.5679, 0.0344], ["O", "1a", 0.278, 0.9329, 0.9841], ["O", "1a", 0.3011, 0.7943, 0.3314], ["O", "1a", 0.3578, 0.0549, 0.6518], ["O", "1a", 0.3933, 0.1321, 0.2601], ["O", "1a", 0.4303, 0.3682, 0.5688], ["O", "1a", 0.4258, 0.2308, 0.9149], ["O", "1a", 0.5143, 0.5612, 0.854], ["O", "1a", 0.548, 0.4505, 0.2197], ["O", "1a", 0.5918, 0.6177, 0.464], ["O", "1a", 0.6237, 0.127, 0.0826], ["O", "1a", 0.6142, 0.7749, 0.183], ["O", "1a", 0.5974, 0.917, 0.8641], ["O", "1a", 0.6642, 0.9932, 0.4298], ["O", "1a", 0.7031, 0.6531, 0.6842], ["O", "1a", 0.7284, 0.2815, 0.7346], ["O", "1a", 0.7826, 0.2168, 0.299], ["O", "1a", 0.8071, 0.3652, 0.5244], ["O", "1a", 0.8471, 0.5433, 0.0714], ["O", "1a", 0.9016, 0.7495, 0.8965], ["O", "1a", 0.9153, 0.706, 0.2969], ["O", "1a", 0.9621, 0.2542, 0.9137], ["O", "1a", 0.9969, 0.9125, 0.1496], ["O", "1a", 0.9878, 0.0156, 0.7179]], "relaxed_in": "r²SCAN+U (U = 1.7 eV on Mn)", "starting_structure": "a calculated one from the Materials Project"}, "ground_state": {"method": "r²SCAN+U", "program": "our DFT code", "energy_above_hull_meV_per_atom": 46, "magnetic_order": "ferrimagnetic", "kind_of_order_is_decided_in_this_method": false}, "notes_on_the_results": {"notes": ["The remaining notes are on the crystal's structure and ground state.", "The magnetic order is undecided, since the lowest states are too close to rank with confidence.", "The gap depends on the order: in r²SCAN+U and on the same k-points, another state, with opposed spins and no net moment, has a gap that is 0.08 eV wider."]}, "run_times": {"this_property": ["Our DFT code, r²SCAN+U single point with Bader charges (49 atoms, 96 k-points, spin-polarised): 7.1 min on 16 vCPUs (AMD EPYC)."]}}